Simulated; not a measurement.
{"formula": "Y2CuGa", "space_group": "P2_1/m", "property": "magnetic ground state among collinear orders", "method": {"name": "r²SCAN", "program": "dft", "known_error": "On metals with no moment on V to Ni or in an f shell in our tests, it told rightly whether a magnet has a net moment or is an antiferromagnet in 4 of 7, gave moments to 7 of 18 that have no magnetic order, and made weak magnets' moments several times too large. Its competing phases and elements may have used any of our builds. Put on one zero, their energies agreed within 0.13 meV per atom in nine of ten, but about one magnetic run in fifty ended in another state."}, "notes": ["The polarisation is averaged over about 0.1 eV.", "This is the lowest state found from seven collinear starts."], "caution": "Some of these results are doubtful; see the notes after them.", "values": {"magnetic_order": "ferromagnetic", "kind_of_order_is_decided_in_this_method": false, "net_moment_μB_per_formula_unit": 0.14, "magnetisation_T": 0.018, "spin_polarisation_at_fermi_level_percent": 34}, "structure": {"cell": {"a": 5.873, "b": 4.279, "c": 7.705, "beta": 109.53}, "sites": [["Y", "2e", 0.2161, 0.25, 0.4388], ["Y", "2e", 0.2187, 0.25, 0.918], ["Cu", "2e", 0.6275, 0.25, 0.2844], ["Ga", "2e", 0.6578, 0.25, 0.7884]], "relaxed_in": "r²SCAN", "starting_structure": "a calculated one from the Alexandria database"}, "ground_state": {"method": "r²SCAN", "program": "dft", "energy_above_hull_meV_per_atom": 29}, "notes_on_the_results": {"notes": ["Its moments are too faint for the states to be ranked, so the kind of order isn't decided.", "The moment lies between the atoms. DFT often gives a metal weak moments that the real one lacks, so this one's may not be real."]}}